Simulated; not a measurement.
{"formula": "Hf2Cu", "space_group": "I4/mmm", "property": "relaxed structure and ground state", "method": {"name": "r²SCAN+D4", "program": "dft", "in_general": "The crystal is relaxed with density functional theory in a plane-wave PAW code, using r²SCAN+D4, with spin. That is r²SCAN, a meta-GGA functional, with the D4 correction for dispersion forces. DFT starts from a learned potential's guess (PET-MAD or PET-OMat) where that lies near the starting structure, and from the starting structure too where the guess goes far. A few collinear magnetic orders are tried wherever a moment survives, and the relaxation keeps the starting symmetry unless such an order lowers it. All this is at 0 K, for perfectly ordered crystals, without zero-point energy, spin–orbit coupling or a Hubbard U. D4 adds an attraction between pairs of atoms, whose strength goes by their elements, their numbers of neighbours and their estimated charges, and a term for triples. For many elements the pairs' strength can change abruptly with the number of neighbours, which put steps of up to 40 meV per atom in the energies of their measured crystals as we scaled the cells. Such steps turned up with Be, Na, Mg, K, Ca, Cr, Mn, Fe, Co, Ni, Rb, Sr, Tc, Ru, Pd, In, Sn, Cs, Ba, Eu, Re, Os, Tl and Pb, though seldom with some of them. Smaller ones, of up to about 7 meV per atom, also turned up with some of the other elements, most often Mo and W."}, "values": {"volume_Å3_per_atom": 18.43, "density_g_per_cm3": 12.63, "formation_energy_eV_per_atom": -0.132, "band_gap_eV": 0.0, "magnetic_order": "none"}, "structure": {"cell": {"a": 3.153, "c": 11.123}, "sites": [["Hf", "4e", 0, 0, 0.344], ["Cu", "2a", 0, 0, 0]], "relaxed_in": "r²SCAN+D4", "starting_structure": "a measured one from the Crystallography Open Database", "before_relaxation": {"space_group": "I4/mmm", "cell": {"a": 3.17, "c": 11.133}, "sites": [["Hf", "4e", 0, 0, 0.34], ["Cu", "2a", 0, 0, 0]]}}, "measured": ["Measured at an unlisted temperature: a = 3.170 Å and c = 11.133 Å (Transactions of the Metallurgical Society of AIME 224, 195, 1962; COD 1524980). The relaxed volume is 1.2% smaller. In the measured cell, the relaxed fractional coordinates put every atom within 0.05 Å of its measured place."], "notes_on_the_results": {"notes": ["Relaxed Hf₂Cu: space group I4/mmm, 3 atoms in the primitive cell, 18.43 Å³ per atom, 12.63 g/cm³", "Neighbours: Hf has 4 Cu at 2.82 Å and 9 Hf (4 at 3.06, 4 at 3.15 and 1 at 3.47 Å). Cu has 8 Hf at 2.82 Å and 4 Cu at 3.15 Å [distorted cuboctahedron].", "Formation energy: −0.132 eV per atom, from hcp Hf (space group P6_3/mmc) and fcc Cu (space group Fm-3m).", "Magnetism: no moments. No lower state came from starting with parallel spins.", "Band gap (r²SCAN+D4): none, so it is a metal. The density of states at the Fermi level, averaged over about 0.1 eV, is 0.47 per eV per atom."]}, "run_times": {"this_calculation": ["r²SCAN+D4 single point, 4 runs (3 atoms): from 2 s (576 k-points, light settings) to 20 s (576 k-points, spin-polarised, light settings) on 4 vCPUs, summing to 39 s.", "r²SCAN+D4 relaxation (3 atoms, 800 k-points, 6 steps): 21 s on 4 vCPUs (AMD EPYC).", "r²SCAN+D4 relaxation (3 atoms, 3,888 k-points, 5 steps): 15 s on 16 vCPUs (AMD EPYC).", "r²SCAN+D4 single point with band energies (3 atoms, 800 k-points, bands at 346 k-points): 20 s on 4 vCPUs (Intel Xeon).", "Together these used 9.3 vCPU-minutes."]}}